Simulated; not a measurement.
{"formula": "CaLaCuGe", "space_group": "F-43m", "property": "plasma frequency and Fermi velocity", "method": {"name": "r²SCAN", "program": "The DFT code and BoltzTraP2 26.3.1", "known_error": "In our tests on 28 metals, its plasma frequencies missed the measured ones by 13% in the median and were mostly too high, most of all in the magnets Fe and FeSn, at 1.7 and 2.6 times the measured."}, "notes": ["BoltzTraP2 interpolated the bands from 455 irreducible k-points. The sums over the Fermi surface are at 300 K, without spin–orbit coupling. The plasma frequency is Drude's, unscreened. All electrons are taken to have one mean free path λ, which isn't calculated. Correlations that make electrons heavier are left out."], "structure": {"cell": {"a": 7.292}, "sites": [["Ca", "4a", 0, 0, 0], ["La", "4b", 0.5, 0.5, 0.5], ["Cu", "4c", 0.25, 0.25, 0.25], ["Ge", "4d", 0.75, 0.75, 0.75]], "relaxed_in": "r²SCAN", "starting_structure": "a calculated one from the Alexandria database"}, "values": {"plasma_frequency_eV": 2.65, "rms_fermi_velocity_1e5_m_per_s": 4.97, "resistivity_times_mean_free_path_1e-16_ohm_m2": 38.1}, "ground_state": {"method": "r²SCAN", "program": "dft", "energy_above_hull_meV_per_atom": 117, "magnetic_order": "none"}, "notes_on_the_results": {"notes": ["On their own k-mesh, these sums have 0.26 states per eV and atom at the Fermi level."]}, "run_times": {"this_property": ["r²SCAN single point with band energies, 7 runs (4 atoms, 8×8×8 k-mesh): from 6 s (bands at 35 k-points) to 48 s (bands at 320 k-points) on 4 vCPUs, summing to 3.5 min.", "BoltzTraP2, band interpolation and Boltzmann transport, 4 runs (4 atoms, 3 bands): from 8 s (35 irreducible k-points) to 12 s (455 irreducible k-points) on 4 vCPUs (AMD EPYC), summing to 36 s.", "Together these used 16 vCPU-minutes."]}}